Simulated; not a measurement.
{"formula": "MgAl2O4", "space_group": "Fd-3m", "property": "the elastic constants, and the bulk, shear and Young's moduli", "method": {"name": "small strains, starting from the crystal as relaxed in RPBE", "program": "our DFT code", "run_in": "RPBE", "as_run": ["Our DFT code strained the relaxed crystal, in RPBE."], "in_general": "The cell is strained slightly along each independent direction, its atoms are relaxed, and the elastic constants are read from the stresses, in the ground state's own method and magnetic order. The moduli are Hill's means for a dense polycrystal at 0 K. They say how a perfect crystal gives at first, and nothing of when it yields or breaks. Our DFT code, VASP or ABINIT gives the forces and stresses, and our own scripts fit the constants to them. Outside our DFT code they also relax the atoms, and they correct VASP's stress for its cutoff."}, "notes": ["Our DFT code strained the relaxed crystal, in RPBE."], "structure": {"origin_choice": 2, "cell": {"a": 8.235}, "sites": [["Mg", "8a", 0.125, 0.125, 0.125], ["Al", "16d", 0.5, 0.5, 0.5], ["O", "32e", 0.2636, 0.2636, 0.2636]], "relaxed_in": "RPBE", "starting_structure": "a measured one from the Crystallography Open Database"}, "values": {"bulk_modulus_in_GPa": 172, "shear_modulus_in_GPa": 94, "Young's_modulus_in_GPa": 239}, "notes_on_the_results": {"notes": ["Elastic constants in GPa (atoms relaxed under strains of about 1%): C₁₁ = 243, C₁₂ = 136, C₄₄ = 137.", "A polycrystal, by Hill's mean: bulk modulus 172 GPa, shear modulus 94.3 GPa, Young's modulus 239 GPa, Poisson's ratio 0.27."]}, "run_times": {"this_calculation": ["Our DFT code, RPBE relaxation in a fixed cell for the elastic constants, 2 runs (14 atoms, 5×5×5 k-mesh, 4 steps): 9 s each on 4 vCPUs (Intel Xeon)."]}}